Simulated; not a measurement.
{"step": "HfI3* → HfI2* + I*", "face": "HfSi(210)", "about": "Part of a network of reactions for the thermal atomic layer deposition of HfSi on itself. The slab was cut from the crystal at rev-vdW-DF2's lattice (a = 6.878, b = 3.778, c = 5.234 Å), and is 6.0 Å thick, with its lowest 42% of atoms held and Si outermost. In rev-vdW-DF2 it had the lowest surface energy of 39 endings of 9 low-index faces that aren't polar, each in its smallest cell, at chemical potentials midway between those of the film's equilibria with its two neighbouring solids. In rev-vdW-DF2's tests of this slab with Cl, CO and an adatom, a finer k-mesh than the energies' moved an energy of adsorption by up to 0.004 eV (0.2%), a wider cell (where the site was the same) by 0.009 eV (0.5%), and more held layers by 0.07 eV (4.1%), where the percentages are of those energies' mean size.", "method": "Plane-wave PAW DFT in our DFT code. rev-vdW-DF2 made the structures and vibrations, from starts that learned potentials proposed, and r²SCAN+rVV10, optB88-vdW and RPBE are single points on those structures. optB88-vdW is close kin to rev-vdW-DF2, so their agreement shows little, and RPBE has no dispersion, so it binds large fragments too weakly. A star marks what is adsorbed. Each fragment is alone in its cell on a clean face, where a film that grows is crowded and rough. Energies are electronic, with no zero-point energy unless they say so. The slab is Hf24Si24, with its lowest 20 atoms held, in a cell of 1.07 nm² by 22.5 Å, with a dipole correction. Its k-mesh is 2×2 shifted for structures and 3×3 for energies, which are extrapolated from a Gaussian smearing of 0.2 eV. Each energy had a search for lower electronic states. rev-vdW-DF2's also tested for a magnet, and the other methods have spin only where it found one. Wavenumbers are with the slab held still, so by the reduced mass the stretch of a bond to one of its atoms is too low, by up to about half where that atom is much the lighter. Reactants and products are each at their lowest found, and apart, from runs that aren't among those timed here. Atoms count as bonded within 1.22 times the sum of their covalent radii plus 0.1 Å, and hollows of different stacking aren't told apart.", "search": "The learned potential PET-MAD began 18 scans and 40 guesses with the bonds half made, and refined the lowest, which it also tried at 24 other places. Another learned potential climbed from 32 copies of the lowest tops. DFT tried 3 of the lowest paths, and a lower one may exist. Moves between sites and conformers are taken to be faster than the step. One calculator jumped between all these structures, which is the likely cause of any warning on its trajectory's energy.", "known_errors": ["Against 15 barriers of small molecules on Ru, Rh, Ir and NiAl, derived from measurements (three are those of functionals that match molecular beams, one of them RPBE), the mean absolute error was 0.41 eV (46% of the mean size) in rev-vdW-DF2, 0.50 (55%) in r²SCAN+rVV10, 0.35 (39%) in optB88-vdW and 0.16 (18%) in RPBE. On average rev-vdW-DF2 put the 7 from the gas 0.56 eV (77%) too low, the 5 splittings on the surface 0.29 eV (31%) too low and the 3 recombinations 0.28 eV (22%) too high. In rev-vdW-DF2, 29 differences between them of over 0.2 eV (0.87 on average) were 58% off, and 86% had the right sign. So rev-vdW-DF2 missed our pass mark (0.2 eV and 25%, with differences under 50% off and 85% right in sign). RPBE met it. Trends between faces are barely tested. No measured case had a halogen, a precursor or a large ligand, or was on Mo or a silicide.", "In all 26 whole reactions that were checked against tabulated enthalpies (of metal halides, carbonyls and RuO₄), all four methods put the way from the gaseous precursor to the film too far uphill, by a mean 1.6 to 1.9 eV a molecule (47% to 57% of the mean size). Their spread doesn't show this error, and how it's shared among the steps is unknown.", "A random 162 steps were searched again on PET-MAD alone, about three times as hard and from another seed. In rev-vdW-DF2 its top was over 0.1 eV lower (about 14% of a typical barrier) in 24, and that much higher in 11. Only 10 of the lower ones were converged saddles that lead to the products, and those were at most 0.5 eV lower.", "As a test of the program alone, VASP made r²SCAN+rVV10 single points on the same structures for 1099 steps of smaller fragments without spin. Its barriers differed from our DFT code's by a mean 0.004 eV (0.6% of their mean size), and by at most 0.03."], "outcome": "The top is a saddle that was converged on DFT's forces, with a negative curvature along its mode. DFT relaxations from its two sides gave the structures before and after it. Those could stop at 0.05 eV/Å, so either may be a shelf and no true minimum.", "top_above_the_reactants_eV": {"rev-vdW-DF2": 0.52, "r²SCAN+rVV10": 0.59, "optB88-vdW": 0.5, "RPBE": 0.45, "range": "0.14 eV, 27% of their mean size (0.09 eV without RPBE)"}, "reaction_energy_eV": {"rev-vdW-DF2": 0.57, "r²SCAN+rVV10": 0.65, "optB88-vdW": 0.53, "RPBE": 0.38, "range": "0.27 eV, 51% of their mean size (0.12 eV without RPBE)", "signs": "agree"}, "rates": {"about": "By transition-state theory, at kT/h over the highest in free energy of the top and the two sides, with no tunnelling, diffusion or count of equivalent paths. Where two fragments meet, a constant is per site, and is to be multiplied by both coverages. The adsorbate's atoms vibrate harmonically on a rigid slab, with imaginary modes and those under 50 cm⁻¹ raised to that, which understates the entropy of what is loosely bound.", "°C": [200, 300, 400], "forward": {"rev-vdW-DF2_zero_point_change_to_the_top_eV": -0.01, "rev-vdW-DF2_prefactor_over_the_top_at_300_°C_per_s": "2.1e+12", "log10_rate_constant_per_s": {"rev-vdW-DF2": [6.9, 7.8, 8.5], "r²SCAN+rVV10": [6.0, 7.1, 7.9], "optB88-vdW": [7.1, 8.0, 8.6], "RPBE": [7.5, 8.4, 9.0], "range": [1.5, 1.3, 1.1], "range_without_RPBE": [1.1, 0.9, 0.7]}}, "backward": {"rev-vdW-DF2_zero_point_change_to_the_top_eV": 0.0, "rev-vdW-DF2_prefactor_over_the_top_at_300_°C_per_s": "1.7e+12", "log10_rate_constant_per_s": {"rev-vdW-DF2": [12.8, 12.7, 12.6], "r²SCAN+rVV10": [12.9, 12.8, 12.7], "optB88-vdW": [12.6, 12.5, 12.5], "RPBE": [11.4, 11.6, 11.7], "range": [1.5, 1.2, 1.0], "range_without_RPBE": [0.3, 0.3, 0.2]}}}, "in_rev-vdW-DF2": {"apart": {"HfI3*": "Hf to 3 Hf and 2 Si; I to 1 Hf (×3)", "HfI2*": "Hf to 3 Hf and 2 Si; I to 1 Hf (×2)", "I*": "I to 1 Hf"}, "along_the_path": {"before": {"eV_against_the_top_on_the_structures_mesh": -0.52, "parting_Hf1–I4_Å": 2.85, "bonded": "Hf to 3 Hf and 2 Si; I to 1 Hf (×3)"}, "top": {"eV_against_the_top_on_the_structures_mesh": 0.0, "parting_Hf1–I4_Å": 4.19, "bonded": "Hf to 4 Hf and 2 Si; I to 1 Hf (×3)"}, "after": {"eV_against_the_top_on_the_structures_mesh": -0.1, "parting_Hf1–I4_Å": 4.92, "bonded": "Hf to 3 Hf and 2 Si; I to 1 Hf (×3)"}}, "at_the_top": {"bonds_to_the_slab_Å": {"Hf1–Si(s)": [2.56, 2.73], "Hf1–Hf(s)": [3.08, 3.33, 3.41, 3.76], "I2–Hf(s)": [3.03], "I3–Hf(s)": [3.08], "I4–Hf(s)": [2.88]}, "own_bonds_Å": {"Hf1–I2": 2.8, "Hf1–I3": 2.79}, "bader_charge_e": -0.37, "bader_charges_e": {"Hf1": 1.27, "I2": -0.56, "I3": -0.54, "I4": -0.54}, "work_function_eV": {"clean": 4.4, "with_it": 4.57}, "d_band_centre_of_the_bonded_atoms_when_clean_eV": 1.41, "largest_move_of_a_slab_atom_Å": 0.34, "wavenumbers_cm-1": "25i 36 37 37 44 61 66 74 107 110 163 174", "structure_Å": "Hf1 0.00 0.00 1.48; I2 -0.99 2.33 2.69; I3 1.58 -1.94 2.70; I4 -3.74 -1.70 2.28; Si(s) -0.29 0.16 -1.05; Hf(s) -2.97 0.17 -0.82; Hf(s) 2.12 1.35 -0.82; Hf(s) 1.56 -1.90 -0.38; Hf(s) -0.84 2.67 -0.32; Si(s) -1.16 -1.95 -0.03; Hf(s) -3.65 -3.05 -0.26"}}, "notes": ["In rev-vdW-DF2, r²SCAN+rVV10, optB88-vdW the top lies below the reactants or the products, so the barrier is only the rise to the higher of those."], "run_times": ["a search for a fragment's poses with the learned potential PET-MAD (52 atoms): 250 s on 16 vCPUs (Intel Xeon).", "a search for a step's saddles with the learned potential PET-MAD (52 atoms): 403 s on 16 vCPUs (Intel Xeon).", "rev-vdW-DF2 search for a saddle and its ends in our DFT code, with the learned potential PET-MAD choosing the steps, 2 runs (52 atoms): 369 to 636 s each on 16 vCPUs (AMD EPYC).", "rev-vdW-DF2 relaxation of a slab in our DFT code (48 atoms): 69 s on 16 vCPUs (Intel Xeon).", "rev-vdW-DF2 single point on a slab in our DFT code, with a search for lower electronic states, 3 runs (48 to 52 atoms): 25 to 248 s each on 16 vCPUs (AMD EPYC, Intel Xeon).", "r²SCAN+rVV10 single point on a slab in our DFT code, with a search for lower electronic states, 2 runs (48 to 52 atoms): 90 to 108 s each on 16 vCPUs (AMD EPYC).", "optB88-vdW single point on a slab in our DFT code, with a search for lower electronic states, 2 runs (48 to 52 atoms): 50 to 113 s each on 16 vCPUs (AMD EPYC, Intel Xeon).", "RPBE single point on a slab in our DFT code, with a search for lower electronic states, 2 runs (48 to 52 atoms): 24 to 36 s each on 16 vCPUs (AMD EPYC, Intel Xeon).", "searches for saddles and their ends with a learned potential, and not DFT (52 atoms): 9 s on one shared H100.", "rev-vdW-DF2 force constants of an adsorbate by finite differences in our DFT code (52 atoms): 465 s on 16 vCPUs (Intel Xeon)."]}